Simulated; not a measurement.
{"title": "On GaN(0001), with three F for every four top Ga atoms, one Ga atom takes 2 Cl in exchange for the surface's halide", "sort": "ligand exchange", "process": "A model of a step in thermal atomic layer etching. Materials and reagents are varied systematically, so this pair needn't be a known or workable etch.", "surface": "GaN(0001), with three F for every four top Ga atoms. The reacting atom is one of the top Ga atoms, chosen for its bonds to F. It starts with 3 N and 3 F as neighbours, of which no F is terminal.", "notation": "Each energy is that of its equation's right side less the left, so it's negative where energy is released. What isn't in square brackets is a gas.", "series": [{"series": "On fluorides and fluorinated surfaces, a metal atom takes 2 Cl in exchange for the surface's halide", "what_changes": "the surface", "here": "GaN(0001), with three F for every four top Ga atoms"}, {"series": "On GaN(0001), with three F for every four top Ga atoms, one Ga atom takes 2 of an anionic ligand in exchange for the surface's halide", "what_changes": "the ligand", "here": "Cl"}, {"series": "On GaN(0001), with three F for every four top Ga atoms, one Ga atom takes one Cl after another", "what_changes": "their number", "here": 2}], "method": {"slab": "The slab was cut from the bulk crystal, with 4 bilayers, and H on three in four of the back's N atoms, which fills its bands. The lowest 2 bilayers and those H are held. A search with a learned potential then led to a lower form of its top, which DFT confirmed and relaxed. For this record DFT relaxed all but the 76 held atoms of the slab's 152 (Ga₆₄N₆₄H₁₂F₁₂), in a periodic cell of 12.71 by 12.71 Å at 120° (1.40 nm²) that is 30 Å high.", "dft": "Plane-wave PAW DFT in our DFT code, with a cutoff of 570 eV (around which the plane waves fade out), the Γ point alone, Gaussian smearing of 0.02 eV and a dipole correction. Each gas is one molecule in a box, at the same cutoff. Structures were converged on r²SCAN+rVV10's own forces, to 0.03 eV/Å unless a doubt says otherwise, by our optimiser, in which a learned potential only chooses the next point. Each energy is then a single point with a search for lower electronic states, magnetic ones included. The values in HSE06-D3(BJ), rev-vdW-DF2, RPBE and ωB97M-V are such single points on r²SCAN+rVV10's structures, and not those methods' own minima or saddles. RPBE has no dispersion term, so can put a state that dispersion binds, as it does a large adsorbed molecule, far too high.", "search": "Each changed surface was searched with the potential PET-MAD-S 1.6, learned from r²SCAN without spin, with D3(BJ) added, in 144 to 432 relaxations from random starts, short hot dynamics, ligands placed anew and hops of anions. Only forms in which every ligand is whole and bonded to the reacting atom, and no other metal atom has moved by over 1.6 Å, were counted. Those counts include a deeper search, from new starts and with more moves of anions, for the surface with 2 Cl on its Ga atom and 2 F fewer. Molecules' shapes and spins were searched with the learned potential OrbMol-v2. DFT relaxed the lowest one or few of each, and its own lowest is given. A lower form may exist."}, "known_errors": ["This sort missed our check against the temperatures at which chlorosilanes and TiCl₄ begin to etch fluoride powders, which tests only an order. Over 17 cases, the energy of an atom's whole removal from one flat face in r²SCAN+rVV10 put 28 of 38 like pairs (74%) in the measured order, where the mark was 75% and chance gives 50%. Those cases rest on seven slabs, and no other ligand or sort of surface was tested.", "A search with twice the effort and another seed led DFT to a form of one of the changed surfaces over 0.1 eV lower in 11 of 46 repeated cases (by up to 1.33 eV). Those repeats were made without any deeper search. On halides, slabs with 1.5 to 2.1 times the atoms changed 12 cases' energies by 0.076 eV on average (2.1% of their mean size), and by at most 0.22. VASP, on the same structures and where it found the same total moments, changed 26 cases' energies by 0.035 eV on average (1.3% of their mean size), and by at most 0.18. A finer k-mesh changed 24 cases' energies by 0.007 eV on average (0.2% of their mean size), and by at most 0.08.", "With two or more ligands on the atom, one search alone can miss a far lower form. ", "Molecules and crystals passed our check of the changes between like cases, against measured or tabulated enthalpies, which include the vibrations that these energies lack. r²SCAN+rVV10's mean errors, with their shares of the enthalpies' mean size, were 0.17 eV (5%) for 19 sublimations of halides, 0.10 eV (9%) for 13 gaseous dimers and adducts, 0.31 eV (33%) for 9 gas reactions that each exchange two to four F for Cl (half of it from InF₃ alone) and 0.33 eV (35%) for 4 reactions that form gaseous acetylacetonates. In the first two groups its values mostly lie above the enthalpies. On r²SCAN+rVV10's structures the four shares were 4, 8, 50 and 52% in HSE06-D3(BJ); 11, 10, 39 and 46% in rev-vdW-DF2; 43, 42, 41 and 53% in RPBE; 4, 5, 35 and 24% in ωB97M-V.", "Energies are electronic ones, extrapolated to no smearing, with no zero-point, thermal or entropy terms and no spin–orbit coupling. They hold for this slab and coverage, and the slab's size wasn't varied for this case.", "These are differences between minima. No barrier was calculated, nor any decomposition of the ligands, and each gas is the one written molecule, though some would condense or form larger ones."], "doubts": ["The slab is undoped, so the field of the crystal's spontaneous polarisation isn't screened by carriers."], "values": [{"quantity": "energy to take up the last ligand from its acid", "definition": "[the surface with 1 Cl on its Ga atom and 1 F fewer] + HCl → [the surface with 2 Cl on its Ga atom and 2 F fewer] + HF", "eV": {"r²SCAN+rVV10": -0.37, "HSE06-D3(BJ)": -0.55, "rev-vdW-DF2": -0.38, "RPBE": -0.19, "ωB97M-V": -0.41}, "agreement": "The 4 methods with dispersion agree on the sign, and span 0.18 eV, or 49% of r²SCAN+rVV10's value. RPBE, without dispersion, has the same sign as r²SCAN+rVV10."}, {"quantity": "energy to take up the last ligand from another reagent", "definition": "[the surface with 1 Cl on its Ga atom and 1 F fewer] + SiCl₄ → [the surface with 2 Cl on its Ga atom and 2 F fewer] + SiFCl₃", "eV": {"r²SCAN+rVV10": -0.92, "HSE06-D3(BJ)": -0.99, "rev-vdW-DF2": -0.86, "RPBE": -0.65, "ωB97M-V": -0.93}, "agreement": "The 4 methods with dispersion agree on the sign, and span 0.13 eV, or 14% of r²SCAN+rVV10's value. RPBE, without dispersion, has the same sign as r²SCAN+rVV10."}], "notes": ["With 1 Cl, a ligand is mainly bonded to a neighbouring Ga atom.", "With 2 Cl, a ligand is mainly bonded to a neighbouring Ga atom."], "states": {"about": "All of these are r²SCAN+rVV10's, unless a key names another method. An atom's number is its place in the cell, and a bonded neighbour is any atom within about 1.3 times the sum of the covalent radii. A slab's gap and edges are those of the whole thin slab at its k-points, surface states and underside included, so they aren't the material's own. The dipole is the whole cell's, and is positive where its positive end is on top. Numbers differ from state to state. Positions are those of the reacting atom, its ligands and their bonded neighbours, or of the atoms around a vacancy, with the vacuum along +z.", "each": [{"state": "the starting surface", "formula": "Ga₆₄N₆₄H₁₂F₁₂", "bonded_neighbours_Å": {"Ga127": "N107 1.98, N111 1.98, N100 1.99, F144 2.08, F147 2.12, F151 2.23"}, "bonds_that_tie_it_to_the_surface_Å": {"Ga127": [1.98, 1.98, 1.99, 2.08, 2.12, 2.23]}, "bader_charges_e": {"Ga127": 1.9}, "gap_eV": {"r²SCAN+rVV10": 2.46, "HSE06-D3(BJ)": 3.31}, "band_edges_from_the_vacuum_eV": {"r²SCAN+rVV10": {"highest_filled": -8.17, "lowest_empty": -5.71}, "HSE06-D3(BJ)": {"highest_filled": -8.77, "lowest_empty": -5.46}}, "dipole_e_Å": -3.0, "positions_Å": "N100 4.76 9.99 14.63; N107 3.06 7.34 14.71; N111 1.66 10.11 14.63; Ga127 3.17 9.15 15.49; F144 3.44 10.85 16.66; F147 4.53 8.06 16.69; F151 1.40 8.51 16.68"}, {"state": "the surface with 1 Cl on its Ga atom and 1 F fewer", "formula": "Ga₆₄N₆₄H₁₂ClF₁₁", "other_starts_relaxed_by_dft_lie_higher_by_eV": [0.0, 0.0, 0.0], "bonded_neighbours_Å": {"Ga127": "N111 1.93, N107 1.97, N100 1.97, F144 1.98, F150 2.30"}, "bonds_that_tie_it_to_the_surface_Å": {"Ga127": [1.93, 1.97, 1.97, 1.98, 2.3]}, "ligands'_bonds_to_metal_atoms_Å": ["Cl: Cl152–Ga116 2.46, Cl152–Ga123 2.45, Cl152–Ga127 2.88"], "rise_from_its_starting_place_Å": -0.07, "bader_charges_e": {"Ga127": 1.84, "Cl152": -0.57}, "gap_eV": {"r²SCAN+rVV10": 2.49, "HSE06-D3(BJ)": 3.33}, "dipole_e_Å": -3.02}, {"state": "the surface with 2 Cl on its Ga atom and 2 F fewer", "formula": "Ga₆₄N₆₄H₁₂Cl₂F₁₀", "other_starts_relaxed_by_dft_lie_higher_by_eV": [0.0, 0.03, 0.03], "bonded_neighbours_Å": {"Ga127": "N111 1.94, N100 1.94, N107 1.97, F144 1.99"}, "bonds_that_tie_it_to_the_surface_Å": {"Ga127": [1.94, 1.94, 1.97, 1.99]}, "ligands'_bonds_to_metal_atoms_Å": ["Cl: Cl151–Ga116 2.47, Cl151–Ga123 2.43, Cl151–Ga127 2.88", "Cl: Cl152–Ga115 2.33, Cl152–Ga117 2.68, Cl152–Ga127 2.83"], "rise_from_its_starting_place_Å": -0.09, "bader_charges_e": {"Ga127": 1.79, "Cl151": -0.57, "Cl152": -0.59, "sum over the ligands": -1.16}, "gap_eV": {"r²SCAN+rVV10": 2.51, "HSE06-D3(BJ)": 3.35}, "band_edges_from_the_vacuum_eV": {"r²SCAN+rVV10": {"highest_filled": -8.16, "lowest_empty": -5.66}, "HSE06-D3(BJ)": {"highest_filled": -8.77, "lowest_empty": -5.43}}, "dipole_e_Å": -2.98, "positions_Å": "N100 4.78 10.02 14.64; N107 3.13 7.39 14.79; N111 1.58 10.09 14.64; Ga115 0.07 9.14 15.34; Ga116 6.32 9.15 15.35; Ga117 1.56 6.38 15.48; Ga123 4.76 6.54 15.35; Ga127 3.16 9.26 15.40; F144 3.32 10.79 16.65; Cl151 5.08 8.08 17.20; Cl152 1.20 8.37 17.23"}, {"state": "HCl", "formula": "HCl", "bonded_neighbours_Å": {"H1": "Cl2 1.28"}, "bader_charges_e": {"H1": 0.29, "Cl2": -0.29}}, {"state": "HF", "formula": "HF", "bonded_neighbours_Å": {"H1": "F2 0.92"}, "bader_charges_e": {"H1": 0.72, "F2": -0.72}}, {"state": "SiCl₄", "formula": "SiCl₄", "bonded_neighbours_Å": {"Si1": "Cl3 2.02, Cl2 2.02, Cl5 2.02, Cl4 2.02"}, "bader_charges_e": {"Si1": 3.03, "Cl5": -0.76}}, {"state": "SiFCl₃", "formula": "SiCl₃F", "bonded_neighbours_Å": {"Si1": "F2 1.57, Cl3 2.01, Cl4 2.01, Cl5 2.01"}, "bader_charges_e": {"Si1": 3.14, "F2": -0.86, "Cl5": -0.76}}]}, "run_times": ["r²SCAN+rVV10 relaxation in our DFT code, with the learned potential PET-MAD choosing the steps, 9 runs (152 atoms): 86 to 265 s each on 16 vCPUs (AMD EPYC, Intel Xeon).", "r²SCAN+rVV10 single point in our DFT code, with a search for lower electronic states, 9 runs (152 atoms): 74 to 300 s each on 16 vCPUs (AMD EPYC, AMD EPYC 9R45, Intel Xeon).", "search for low forms with the learned potential PET-MAD and D3(BJ), 4 runs (152 atoms): 1,244 to 3,338 s each on 16 vCPUs (AMD EPYC, Intel Xeon).", "rev-vdW-DF2 single point in our DFT code, with a search for lower electronic states, 3 runs (152 atoms): 62 to 170 s each on 16 vCPUs (AMD EPYC 9R45, Intel Xeon).", "RPBE single point in our DFT code, with a search for lower electronic states, 3 runs (152 atoms): 57 to 164 s each on 16 vCPUs (AMD EPYC, Intel Xeon).", "HSE06-D3(BJ) single point in our DFT code, with a search for lower electronic states, 3 runs (152 atoms): 371 to 1,282 s each on 16 vCPUs (AMD EPYC, Intel Xeon).", "ωB97M-V single point in our DFT code, with a search for lower electronic states, 3 runs (152 atoms): 1,283 to 4,003 s each on 16 vCPUs (AMD EPYC, Intel Xeon).", "search for a molecule's low forms with the learned potential OrbMol-v2, 4 runs (2 to 5 atoms): 9 to 18 s each on 8 vCPUs (AMD EPYC).", "r²SCAN+rVV10 relaxation of a molecule in our DFT code, with the learned potential OrbMol-v2 choosing the steps, 4 runs (2 to 5 atoms): 12 to 17 s each on 16 vCPUs (AMD EPYC).", "r²SCAN+rVV10 single point of a molecule in our DFT code, with a search for lower electronic states, 4 runs (2 to 5 atoms): 31 to 37 s each on 8 vCPUs (AMD EPYC).", "rev-vdW-DF2 single point of a molecule in our DFT code, with a search for lower electronic states, 4 runs (2 to 5 atoms): 18 to 26 s each on 8 vCPUs (AMD EPYC).", "RPBE single point of a molecule in our DFT code, with a search for lower electronic states, 4 runs (2 to 5 atoms): 9 to 12 s each on 8 vCPUs (AMD EPYC).", "HSE06-D3(BJ) single point of a molecule in our DFT code, with a search for lower electronic states, 4 runs (2 to 5 atoms): 17 to 28 s each on 8 vCPUs (AMD EPYC).", "ωB97M-V single point of a molecule in our DFT code, with a search for lower electronic states, 4 runs (2 to 5 atoms): 60 to 99 s each on 8 vCPUs (AMD EPYC)."]}